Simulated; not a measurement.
{"formula": "RbAmSe4", "space_group": "P4/nbm", "property": "magnetic ground state among collinear orders", "method": {"name": "r²SCAN+rVV10", "program": "dft", "known_error": "On compounds of Ce, Yb and the actinides in our tests, it told rightly whether a magnet has a net moment or is an antiferromagnet in 29 of 41, and gave moments to 30 of 43 that have no magnetic order."}, "notes": ["The moments are spins alone, and a site's is that within a sphere whose radius is about 0.4 of its atom's shortest bond.", "The values with spin–orbit coupling rest on a further run, with no atom moved and the spins started along c. All the others leave it out.", "The polarisation is averaged over about 0.1 eV.", "Nearly all the compounds of Am from which the hull is built are copies of like elements' compounds, so a missing competing phase is likelier than usual.", "A partly filled 5f shell has several states in r²SCAN, and a calculation can end in one that is up to 0.1 eV per atom above the lowest, with another gap and another ranking of the magnetic orders. In our tests against measurement, r²SCAN bound trivalent americium too weakly, by about 0.8 eV for each Am atom, and tetravalent by 0.4. So it can make americium divalent where it really isn't.", "The moments on americium are the spins alone, without the orbital moment. In trivalent americium, the usual kind, the orbital moment cancels the spin, so americium may really have no moment.", "r²SCAN+rVV10 can give a metal moments that are too large, or that the real one lacks, and can choose the wrong order."], "caution": "Some of these results are doubtful; see the notes after them.", "values": {"magnetic_order": "ferromagnetic", "kind_of_order_is_decided_in_this_method": false, "net_moment_μB_per_formula_unit": 6.06, "magnetisation_T": 0.41, "site_moments_μB": {"Am": 6.12, "Se": -0.06}, "spin_polarisation_at_fermi_level_percent": 82, "with_spin_orbit": {"sizes_of_spin_moments_μB": {"Am": 5.87}, "net_spin_moment_μB_per_formula_unit": 5.89}, "without_it_on_the_same_k_points": {"sizes_of_spin_moments_μB": {"Am": 6.11}, "net_spin_moment_μB_per_formula_unit": 6.03}, "list_of_orders": [{"order": "spins opposed in none of the Am–Am pairs at 4.44 Å and all at 8.66 Å", "energy_meV_per_magnetic_atom": -0.1}, {"order": "parallel spins", "energy_meV_per_magnetic_atom": 0}, {"order": "spins opposed in half of the Am–Am pairs at 4.44 Å and all at 8.66 Å", "energy_meV_per_magnetic_atom": 8.7}, {"order": "spins opposed in half of the Am–Am pairs at 4.44 Å and none at 8.66 Å", "energy_meV_per_magnetic_atom": 9.4}, {"order": "spins opposed in all of the Am–Am pairs at 4.44 Å and all at 8.66 Å", "energy_meV_per_magnetic_atom": 23}]}, "structure": {"origin_choice": 2, "cell": {"a": 6.275, "c": 8.662}, "sites": [["Rb", "2a", 0.25, 0.25, 0], ["Am", "2b", 0.25, 0.25, 0.5], ["Se", "8m", 0.1154, 0.8846, 0.293]], "relaxed_in": "r²SCAN+rVV10", "starting_structure": "a guess, made by putting other elements into another crystal's structure, with its cell estimated from like compounds, by learned potentials and a fit to DFT's volumes"}, "ground_state": {"method": "r²SCAN+rVV10", "program": "dft", "energy_above_hull_meV_per_atom": 0}, "notes_on_the_results": {"notes": ["By their coarse meshes of k-points, the list's energies can be several meV off.", "The magnetic order is undecided, since the lowest states are too close to rank with confidence. One of them has opposed spins and no net moment, and the values are for another.", "No state is clearly lower than this one, of those found from 13 collinear starts. The list's distances and energies, per Am, are from rougher runs with fewer k-points, on the structure relaxed from parallel spins. With the full k-points, and relaxed only where that promised a gain, the best other state lies 0.1 meV per Am lower. That is so slight that parallel spins are shown by convention. The list leaves out further states, from +23 up.", "It isn't a half-metal: the minority spin has a gap of 1.28 eV, but the Fermi level lies 0.15 eV below it. r²SCAN puts the filled 5f levels of americium too high and the empty ones too low, which can close a gap, and then makes its magnetic order and spin polarisation unreliable.", "Spin–orbit coupling takes the ground state's density of states at the Fermi level from 0.35 to 0.58 per eV per atom. So large a change may come from a sharp peak, and is then unreliable."]}}